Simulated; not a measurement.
{"step": "CH3CCH2* → CH2CCH2* + H*", "face": "RuAl(100)", "about": "Part of a network of reactions for the thermal atomic layer deposition of RuAl on itself. The slab was cut from the crystal at rev-vdW-DF2's lattice (a = 2.993 Å), and is 8.8 Å thick, with its lowest 57% of atoms held and Al outermost. In rev-vdW-DF2 it had the lowest surface energy of 8 endings of 5 low-index faces that aren't polar, each in its smallest cell, at chemical potentials midway between those of the film's equilibria with its two neighbouring solids. In rev-vdW-DF2's tests of this slab with Cl, CO and an adatom, a finer k-mesh than the energies' moved an energy of adsorption by up to 0.02 eV (0.9%), a wider cell (where the site was the same) by 0.02 eV (0.9%), and more held layers by 0.02 eV (1.2%), where the percentages are of those energies' mean size.", "method": "Plane-wave PAW DFT in our DFT code. rev-vdW-DF2 made the structures and vibrations, from starts that learned potentials proposed, and r²SCAN+rVV10, optB88-vdW and RPBE are single points on those structures. optB88-vdW is close kin to rev-vdW-DF2, so their agreement shows little, and RPBE has no dispersion, so it binds large fragments too weakly. A star marks what is adsorbed. Each fragment is alone in its cell on a clean face, where a film that grows is crowded and rough. Energies are electronic, with no zero-point energy unless they say so. The slab is Al48Ru36, with its lowest 48 atoms held, in a cell of 1.07 nm² by 25 Å, with a dipole correction. Its k-mesh is 2×2 shifted for structures and 3×3 for energies, which are extrapolated from a Gaussian smearing of 0.2 eV. Each energy had a search for lower electronic states. rev-vdW-DF2's also tested for a magnet, and the other methods have spin only where it found one. Wavenumbers are with the slab held still, so by the reduced mass the stretch of a bond to one of its atoms is too low, by up to about half where that atom is much the lighter. Reactants and products are each at their lowest found, and apart, from runs that aren't among those timed here. Atoms count as bonded within 1.22 times the sum of their covalent radii plus 0.1 Å, and hollows of different stacking aren't told apart.", "search": "The learned potential PET-MAD began 18 scans and 40 guesses with the bonds half made, and refined the lowest, which it also tried at 24 other places. Another learned potential climbed from 32 copies of the lowest tops. DFT tried 3 of the lowest paths, and a lower one may exist. Moves between sites and conformers are taken to be faster than the step. One calculator jumped between all these structures, which is the likely cause of any warning on its trajectory's energy.", "known_errors": ["Against 15 barriers of small molecules on Ru, Rh, Ir and NiAl, derived from measurements (three are those of functionals that match molecular beams, one of them RPBE), the mean absolute error was 0.41 eV (46% of the mean size) in rev-vdW-DF2, 0.50 (55%) in r²SCAN+rVV10, 0.35 (39%) in optB88-vdW and 0.16 (18%) in RPBE. On average rev-vdW-DF2 put the 7 from the gas 0.56 eV (77%) too low, the 5 splittings on the surface 0.29 eV (31%) too low and the 3 recombinations 0.28 eV (22%) too high. In rev-vdW-DF2, 29 differences between them of over 0.2 eV (0.87 on average) were 58% off, and 86% had the right sign. So rev-vdW-DF2 missed our pass mark (0.2 eV and 25%, with differences under 50% off and 85% right in sign). RPBE met it. Trends between faces are barely tested. No measured case had a halogen, a precursor or a large ligand, or was on Mo or a silicide.", "A random 162 steps were searched again on PET-MAD alone, about three times as hard and from another seed. In rev-vdW-DF2 its top was over 0.1 eV lower (about 14% of a typical barrier) in 24, and that much higher in 11. Only 10 of the lower ones were converged saddles that lead to the products, and those were at most 0.5 eV lower.", "As a test of the program alone, VASP made r²SCAN+rVV10 single points on the same structures for 1099 steps of smaller fragments without spin. Its barriers differed from our DFT code's by a mean 0.004 eV (0.6% of their mean size), and by at most 0.03."], "outcome": "The top is a saddle that was converged on DFT's forces, with a negative curvature along its mode. DFT relaxations from its two sides gave the structures before and after it. Those could stop at 0.05 eV/Å, so either may be a shelf and no true minimum.", "top_above_the_reactants_eV": {"rev-vdW-DF2": 1.25, "r²SCAN+rVV10": 1.48, "optB88-vdW": 1.24, "RPBE": 1.39, "range": "0.24 eV, 18% of their mean size (0.24 eV without RPBE)"}, "reaction_energy_eV": {"rev-vdW-DF2": 0.11, "r²SCAN+rVV10": 0.31, "optB88-vdW": 0.07, "RPBE": 0.22, "range": "0.24 eV, 135% of their mean size (0.24 eV without RPBE)", "signs": "agree"}, "rates": {"about": "By transition-state theory, at kT/h over the highest in free energy of the top and the two sides, with no tunnelling, diffusion or count of equivalent paths. Where two fragments meet, a constant is per site, and is to be multiplied by both coverages. The adsorbate's atoms vibrate harmonically on a rigid slab, with imaginary modes and those under 50 cm⁻¹ raised to that, which understates the entropy of what is loosely bound.", "°C": [200, 300, 400], "forward": {"rev-vdW-DF2_zero_point_change_to_the_top_eV": -0.19, "rev-vdW-DF2_prefactor_over_the_top_at_300_°C_per_s": "5.7e+11", "log10_rate_constant_per_s": {"rev-vdW-DF2": [0.4, 2.4, 3.8], "r²SCAN+rVV10": [-2.1, 0.4, 2.1], "optB88-vdW": [0.5, 2.5, 3.9], "RPBE": [-1.1, 1.2, 2.8], "range": [2.6, 2.1, 1.8], "range_without_RPBE": [2.6, 2.1, 1.8]}}, "backward": {"rev-vdW-DF2_zero_point_change_to_the_top_eV": -0.04, "rev-vdW-DF2_prefactor_over_the_top_at_300_°C_per_s": "1.2e+13", "log10_rate_constant_per_s": {"rev-vdW-DF2": [1.3, 3.4, 4.8], "r²SCAN+rVV10": [0.9, 3.1, 4.6], "optB88-vdW": [0.9, 3.1, 4.6], "RPBE": [1.0, 3.1, 4.6], "range": [0.4, 0.3, 0.2], "range_without_RPBE": [0.4, 0.3, 0.2]}}}, "in_rev-vdW-DF2": {"apart": {"CH3CCH2*": "C to 1 Al", "CH2CCH2*": "C to 1 Al (×3)", "H*": "H to 1 Al"}, "along_the_path": {"before": {"eV_against_the_top_on_the_structures_mesh": -1.25, "parting_C5–H6_Å": 1.11, "bonded": "C to 1 Al"}, "top": {"eV_against_the_top_on_the_structures_mesh": 0.0, "parting_C5–H6_Å": 1.65, "bonded": "C to 1 Al (×2); H to 1 Al"}, "after": {"eV_against_the_top_on_the_structures_mesh": -1.04, "parting_C5–H6_Å": 5.11, "bonded": "C to 1 Al (×3); H to 1 Al"}}, "at_the_top": {"bonds_to_the_slab_Å": {"C1–Al(s)": [2.08], "C4–Al(s)": [2.0], "H6–Al(s)": [1.73]}, "own_bonds_Å": {"C1–H2": 1.11, "C1–H3": 1.1, "C1–C4": 1.48, "C4–C5": 1.4, "C5–H7": 1.09, "C5–H8": 1.1}, "bader_charge_e": -1.81, "bader_charges_e": {"C1": -0.57, "H2": -0.02, "H3": -0.02, "C4": -0.65, "C5": -0.07, "H6": -0.51, "H7": 0.01, "H8": 0.01}, "work_function_eV": {"clean": 3.36, "with_it": 3.9}, "largest_move_of_a_slab_atom_Å": 0.26, "wavenumbers_cm-1": "985i 107 145 202 258 367 392 478 529 567 829 887 941 980 1014 1148 1237 1360 1386 1455 2878 2938 2957 3044", "structure_Å": "C1 0.00 0.00 2.21; H2 -0.97 0.50 2.40; H3 0.17 -0.77 2.98; C4 1.10 0.96 2.02; C5 2.30 0.83 2.74; H6 3.47 0.02 1.90; H7 2.98 1.68 2.80; H8 2.37 0.13 3.59; Al(s) -0.35 -0.61 0.25; Al(s) 1.19 1.85 0.23; Al(s) 3.71 0.14 0.20"}}, "run_times": ["a search for a fragment's poses with the learned potential PET-MAD (92 atoms): 553 s on 16 vCPUs (AMD EPYC).", "a search for a step's saddles with the learned potential PET-MAD (92 atoms): 858 s on 16 vCPUs (AMD EPYC).", "rev-vdW-DF2 search for a saddle and its ends in our DFT code, with the learned potential PET-MAD choosing the steps, 2 runs (92 atoms): 494 to 860 s each on 16 vCPUs (AMD EPYC).", "rev-vdW-DF2 relaxation of a slab in our DFT code (84 atoms): 28 s on 16 vCPUs (AMD EPYC).", "rev-vdW-DF2 single point on a slab in our DFT code, with a search for lower electronic states, 3 runs (84 to 92 atoms): 19 to 299 s each on 16 vCPUs (AMD EPYC).", "r²SCAN+rVV10 single point on a slab in our DFT code, with a search for lower electronic states, 2 runs (84 to 92 atoms): 89 to 147 s each on 16 vCPUs (AMD EPYC).", "optB88-vdW single point on a slab in our DFT code, with a search for lower electronic states, 2 runs (84 to 92 atoms): 42 to 50 s each on 16 vCPUs (AMD EPYC).", "RPBE single point on a slab in our DFT code, with a search for lower electronic states, 2 runs (84 to 92 atoms): 21 to 41 s each on 16 vCPUs (AMD EPYC).", "searches for saddles and their ends with a learned potential, and not DFT (92 atoms): 18 s on one shared H100.", "rev-vdW-DF2 force constants of an adsorbate by finite differences in our DFT code, 2 runs (92 atoms): 317 to 334 s each on 16 vCPUs (AMD EPYC)."]}